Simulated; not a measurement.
{"reaction": "TaCl5(py) → TaCl5 + pyridine", "what": "Loss of py from pentachloro(pyridine)tantalum as a neutral molecule, in the gas", "ligands": {"py": "pyridine"}, "about": "Each species is calculated as one uncharged molecule in vacuum, in its lowest form found, whatever its form in a real solid, liquid or vapour. Molecules are chosen to fill series, and some have never been made.", "series": ["Loss of py from MCl5(py) as a neutral molecule, in the gas", "Loss of L from TaCl5L as a neutral molecule, in the gas"], "method": {"program": "The DFT code, in Gaussian basis sets, with all electrons and scalar relativity (X2C).", "structures": "Shapes, conformers and spins were searched with the learned potential OrbMol-v2. The lowest few of each spin were then relaxed in PBE0-D3(BJ), which also gave the harmonic vibrations. That used x2c-TZVPPall on C and H, and the energies' basis on other atoms.", "energies": "Single points on those structures, each with a search for lower electronic states, in x2c-TZVPPall (quadruple zeta from K on) with added diffuse functions, and with no counterpoise correction. Open shells are unrestricted, and so is a singlet where that lowers it. Each species has the spin that is lowest in ωB97M-V, which is the main method. ωB97M(2) is a double hybrid.", "CCSD(T)": "On restricted Hartree–Fock orbitals, in x2c-TZVPPall, plus MP2's change on going to x2c-QZVPPall with added diffuse functions. Hf to Hg instead have cc-pwCVTZ-PP and cc-pwCVQZ-PP, with core potentials. The valence is correlated, with any shells just under it, and the rest is frozen. It isn't extrapolated to a complete basis.", "thermal_terms": "An ideal gas at 1 bar, of rigid rotors with PBE0-D3(BJ)'s unscaled harmonic vibrations. The entropy of modes under about 100 cm⁻¹ is damped by Grimme's formula. Only one conformer counts, so entropies and free energies of floppy molecules are rough. All the methods share these terms, and the spin–orbit shift.", "charges_and_bond_orders": "Intrinsic charges and spin populations come from the DFT code's own form of intrinsic atomic orbitals, and bond orders are Wiberg–Mayer indices in similar orbitals.", "spin_orbit_coupling": "Its shift is that of self-consistent two-component PBE0, in a triple-zeta basis with spin–orbit core potentials on heavy atoms. A light degenerate radical has its first-order lowering instead, and a free F, Cl or Br atom has its hydride's shift plus that lowering (an atom's from the DFT code's built-in PBE atom)."}, "check_against_measurements": "This reaction counts as unchecked, as the check had too few cases like it. On 25 measured binding enthalpies of neutral ligands (mostly CO on transition metals, and amines and ethers on group 13), ωB97M-V is off by a mean of 13 kJ/mol (12%), and misses the marks that were set beforehand.", "check_of_the_search": "Of 139 random reactions that were searched again, with 2.5 times the effort and other random starts, 0 of 263 species and 2 of 32 saddles came out over 4 kJ/mol lower. The largest fall in a barrier was 41 kJ/mol (13%). The reaction enthalpies moved by a mean of 0.1 kJ/mol (0.04%). That leaves out 1 whose repeat hadn't ended.", "products_less_reactants": {"enthalpy_at_298_K_kJ_per_mol": {"ωB97M-V": 121.9, "PBE0-D3(BJ)": 116.6, "r²SCAN-D4": 113.7, "ωB97M(2)": 128.2, "CCSD(T)": 125.4}, "agreement": "The 5 values agree on its sign. They span 14 kJ/mol, or 12% of ωB97M-V's.", "its_parts_kJ_per_mol": {"ωB97M-V electronic energy": 130.1, "spin–orbit shift": -0.6, "PBE0-D3(BJ) zero-point energy": -6.7, "heating to 298 K": -0.9}, "PBE0-D3(BJ)_entropy_at_298_K_J_per_mol_K": 172, "ωB97M-V_Gibbs_energy_at_1_bar_kJ_per_mol": {"298 K": 71, "500 K": 35, "700 K": -1}, "D3(BJ)_dispersion's_part_of_PBE0's_value_kJ_per_mol": 25.1}, "the_broken_bond_in_PBE0-D3(BJ)": {"ligand": "py", "distances_Å": {"Ta–N": 2.347}, "bond_order": 0.36, "relaxed_force_constant_N_per_m": 106, "ligand's_intrinsic_charge_e": 0.23, "ligand's_Bader_charge_e": 0.12, "electronic_energy_to_part_the_unrelaxed_fragments_kJ_per_mol": 168, "their_relaxation_afterwards_kJ_per_mol": {"the rest": -41, "the ligand": -1}}, "ceilings_on_the_rate": {"method": "A rough ceiling, as no path was searched: the equilibrium constant, times the rate at which the two products would rejoin if every collision of hard spheres 5 Å across did so, and at most kT/h. A barrier to rejoining, a change of spin or the need to line up makes the real rate lower, perhaps by powers of ten. It's the forward rate alone, in the high-pressure limit, so a small molecule at a reactor's pressure can be far slower, and a surface far faster. The rates aren't checked against measurements, and an error of 10 kJ/mol changes one 8-fold at 300 °C. The methods share their entropies, whose error can be tenfold too, and isn't in the spread.", "200 °C": {"log10_of_the_rate_per_s": {"ωB97M-V": 5.3, "PBE0-D3(BJ)": 5.9, "r²SCAN-D4": 6.2, "ωB97M(2)": 4.6, "CCSD(T)": 4.9}, "spread_across_methods_in_powers_of_ten": 1.6, "in_ωB97M-V": {"set_by": "the products' parting", "ΔH_kJ_per_mol": 119, "log10_of_the_prefactor_of_exp(−ΔH/RT)_per_s": 18.5}}, "300 °C": {"log10_of_the_rate_per_s": {"ωB97M-V": 7.7, "PBE0-D3(BJ)": 8.1, "r²SCAN-D4": 8.4, "ωB97M(2)": 7.1, "CCSD(T)": 7.3}, "spread_across_methods_in_powers_of_ten": 1.3, "in_ωB97M-V": {"set_by": "the products' parting", "ΔH_kJ_per_mol": 118, "log10_of_the_prefactor_of_exp(−ΔH/RT)_per_s": 18.4}}, "400 °C": {"log10_of_the_rate_per_s": {"ωB97M-V": 9.3, "PBE0-D3(BJ)": 9.7, "r²SCAN-D4": 9.9, "ωB97M(2)": 8.8, "CCSD(T)": 9.0}, "spread_across_methods_in_powers_of_ten": 1.1, "in_ωB97M-V": {"set_by": "the products' parting", "ΔH_kJ_per_mol": 116, "log10_of_the_prefactor_of_exp(−ΔH/RT)_per_s": 18.3}}}, "species": [{"species": "TaCl5(py)", "name": "pentachloro(pyridine)tantalum", "formula": "C5H5Cl5NTa", "spin": "singlet", "starts_relaxed": {"by the learned potential": 40, "by DFT, until clearly higher": 1}, "in_PBE0-D3(BJ)": {"bonds_to_the_centre": [{"ligand": "Cl", "count": 4, "distances_Å": {"Ta–Cl": 2.329}, "bond_order": 0.91, "relaxed_force_constant_N_per_m": 205, "ligand's_intrinsic_charge_e": -0.33}, {"ligand": "Cl", "count": 1, "distances_Å": {"Ta–Cl": 2.27}, "bond_order": 1.07, "relaxed_force_constant_N_per_m": 266, "ligand's_intrinsic_charge_e": -0.24}, {"ligand": "py", "count": 1, "distances_Å": {"Ta–N": 2.347}, "bond_order": 0.36, "relaxed_force_constant_N_per_m": 106, "ligand's_intrinsic_charge_e": 0.23}], "angles_degrees": {"Cl–Ta–Cl": [89, 96, 167], "Cl–Ta–N": [84, 180]}, "centre's_charge_e": {"intrinsic": 1.32, "Bader": 2.69}, "dipole_moment_D": 6.81, "highest_filled_level_eV": -8.29, "orbital_gap_eV": 5.09, "zero_point_energy_kJ_per_mol": 258.1, "entropy_at_298_K_J_per_mol_K": 508, "strongest_harmonic_infrared_bands_[cm⁻¹,km/mol]": [[353, 309], [370, 44], [398, 75], [712, 52], [1682, 52]], "atoms_Å": "Ta 0.000 0.000 0.000; Cl -1.394 -1.485 -1.129; Cl -1.042 1.774 -1.092; Cl 1.761 -0.174 -1.422; Cl 0.638 -1.734 1.418; Cl 0.990 1.525 1.455; C -1.637 0.145 2.794; C -2.681 0.247 3.690; C -3.969 0.392 3.205; C -4.161 0.428 1.835; C -3.065 0.319 1.003; N -1.821 0.180 1.470; H -0.617 0.031 3.133; H -2.475 0.213 4.751; H -4.809 0.475 3.884; H -5.146 0.539 1.403; H -3.174 0.343 -0.071"}}, {"species": "TaCl5", "name": "tantalum pentachloride", "formula": "Cl5Ta", "spin": "singlet", "starts_relaxed": {"by the learned potential": 16, "by DFT, until clearly higher": 3}, "in_PBE0-D3(BJ)": {"bonds_to_the_centre": [{"ligand": "Cl", "count": 3, "distances_Å": {"Ta–Cl": 2.264}, "bond_order": 1.07, "relaxed_force_constant_N_per_m": 247, "ligand's_intrinsic_charge_e": -0.23}, {"ligand": "Cl", "count": 2, "distances_Å": {"Ta–Cl": 2.313}, "bond_order": 0.95, "relaxed_force_constant_N_per_m": 227, "ligand's_intrinsic_charge_e": -0.3}], "angles_degrees": {"Cl–Ta–Cl": [90, 120, 180]}, "centre's_charge_e": {"intrinsic": 1.3, "Bader": 2.6}, "dipole_moment_D": 0.01, "highest_filled_level_eV": -9.15, "orbital_gap_eV": 5.49, "zero_point_energy_kJ_per_mol": 17.2, "entropy_at_298_K_J_per_mol_K": 399, "strongest_harmonic_infrared_bands_[cm⁻¹,km/mol]": [[140, 9], [166, 10], [371, 182], [409, 194]], "atoms_Å": "Ta 0.000 0.000 0.000; Cl -1.525 -1.192 -1.175; Cl 1.696 -1.302 -0.883; Cl 0.947 1.844 -0.910; Cl -1.696 1.304 0.880; Cl 0.581 -0.656 2.087"}}, {"species": "pyridine", "name": "pyridine", "formula": "C5H5N", "smiles": "c1ccncc1", "spin": "singlet"}], "run_times": ["search over shapes, conformers and spins, with the learned potential OrbMol-v2, 3 runs (6 to 17 atoms): 12 to 91 s each on 4 vCPUs (AMD EPYC).", "PBE0-D3(BJ) relaxations and vibrations, in the DFT code (17 atoms): 479 s on 16 vCPUs (AMD EPYC).", "single points in four functionals, with PBE0's charges and bond orders, in the DFT code (17 atoms): 136 s on 16 vCPUs (AMD EPYC).", "PBE0-D3(BJ) relaxations and vibrations, in the DFT code, 2 runs (6 to 11 atoms): 23 to 386 s each on 4 vCPUs (AMD EPYC).", "single points in four functionals, with PBE0's charges and bond orders, in the DFT code, 2 runs (6 to 11 atoms): 44 to 61 s each on 4 vCPUs (AMD EPYC).", "PBE0 single points without and with spin–orbit coupling, in the DFT code (17 atoms): 47 s on 8 vCPUs (AMD EPYC).", "CCSD(T) in a triple-zeta basis, and MP2 in a quadruple-zeta one, in the DFT code (17 atoms): 36 s on one H200.", "PBE0 single points without and with spin–orbit coupling, in the DFT code, 2 runs (6 to 11 atoms): 5 to 8 s each on 4 vCPUs (AMD EPYC).", "CCSD(T) in a triple-zeta basis, and MP2 in a quadruple-zeta one, in the DFT code, 2 runs (6 to 11 atoms): 17 to 49 s each on 16 vCPUs (AMD EPYC).", "PBE0-D3(BJ) single points of the two unrelaxed fragments, in the DFT code (6 atoms): 27 s on 8 vCPUs (AMD EPYC)."]}